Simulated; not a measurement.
{"formula": "CeSb3S6", "space_group": "P2_1/m", "property": "orbital make-up of the electronic states", "method": {"name": "r²SCAN+rVV10, with Löwdin's projections of the states", "program": "our DFT code", "known_error": "In our tests on 61 crystals, our DFT code and VASP agreed within 0.05 eV on a centre and 1 point on a share nine times in ten, but another choice of orbitals often changes a share by 10 to 60% of itself, and typically moves a centre by 0.1 eV, or by 0.3 for an early metal's d and 0.7 for a metal's p."}, "notes": ["Our DFT code projects the states on free atoms' orbitals, made orthogonal by Löwdin's method, and our own script averages over energy, so counts and shares are approximate.", "A shell's centre is the mean energy of the middle 80% of its filled states, over all its element's atoms, and its marks are the means around their 10% and 90% points. Its count includes its share of the bonds, so a formally empty shell has one too.", "Energies are from the valence-band top, and states are counted down to −12 eV, or −17 for Ce 5d, Sb 5s, Sb 5p and S 3p. A shell may have gaps between its marks, so its centre is a mean and needn't be a level. Weight in a distant band can pull a mark far out, and the centre too.", "The shares of the highest filled and the lowest empty state are means over any states that are degenerate with them. Those within 0.3 eV can differ, since a flatter band nearby can outweigh that state.", "The rest of the states lies in shells that aren't named, such as most elements' outer s, or in no orbital, as between the atoms. Most metals' empty p shells aren't projected on, so their neighbours' counts and shares take in part of that weight.", "The d shell of Ce is wide enough to take in part of the neighbours' states, so its weight in the filled states can be too high.", "These states are calculated without spin–orbit coupling, which would split Ce 4f and Sb 5p, and could mix or swap the make-up of the band edges.", "The remaining notes are on the crystal's structure and ground state.", "r²SCAN leaves the 4f electron of trivalent Ce at the Fermi level, which can make an insulator a metal. A partly filled 4f shell has several states in r²SCAN, and a calculation can end in one that is up to 0.1 eV per atom above the lowest.", "The ground state's two gaps alone don't show whether spin–orbit coupling has inverted the bands.", "Beside the open 4f shell of trivalent Ce, Eu or Yb, the gap in r²SCAN+rVV10 usually opens at the 4f levels, and was 4 to 8 times too narrow in our tests on five oxides.", "r²SCAN+rVV10 can choose the wrong magnetic order, or give one to a crystal that really has none."], "caution": "The crystal's structure or ground state is in some doubt; see the notes after the results.", "structure": {"cell": {"a": 11.372, "b": 3.876, "c": 11.613, "beta": 99.63}, "sites": [["Ce", "2e", 0.1847, 0.25, 0.0248], ["Sb", "2e", 0.3368, 0.25, 0.415], ["Sb", "2e", 0.5819, 0.25, 0.1637], ["Sb", "2e", 0.9733, 0.25, 0.699], ["S", "2e", 0.1212, 0.25, 0.447], ["S", "2e", 0.2724, 0.25, 0.7901], ["S", "2e", 0.6214, 0.25, 0.4432], ["S", "2e", 0.619, 0.25, 0.9611], ["S", "2e", 0.7881, 0.25, 0.7805], ["S", "2e", 0.9594, 0.25, 0.1189]], "relaxed_in": "r²SCAN+rVV10", "starting_structure": "a calculated one from the Alexandria database"}, "values": {"filled_shells": {"Ce 5d": {"electrons_per_atom": 1.8, "centre_eV": null, "lower_mark_eV": null, "upper_mark_eV": -2.2}, "Ce 4f": {"electrons_per_atom": 1.2, "centre_eV": -0.38, "lower_mark_eV": -2.6, "upper_mark_eV": 0.0}, "Sb 5s": {"electrons_per_atom": 1.9, "centre_eV": -9.27, "lower_mark_eV": -14.6, "upper_mark_eV": -2.3}, "Sb 5p": {"electrons_per_atom": 2.4, "centre_eV": null, "lower_mark_eV": null, "upper_mark_eV": -2.5}, "S 3p": {"electrons_per_atom": 4.6, "centre_eV": -3.62, "lower_mark_eV": -6.5, "upper_mark_eV": -2.0}}, "shares_within_0.3_eV_of_the_valence_band_top_percent": {"Ce 4f": 96, "S 3p": 2, "Ce 5d": 1, "Sb 5p": 1, "the rest": 1}, "shares_within_0.3_eV_of_the_conduction_band_bottom_percent": {"Sb 5p": 51, "S 3p": 19, "Sb 5s": 6, "Ce 5d": 3, "Ce 4f": 3, "the rest": 17}, "shares_of_the_highest_filled_state_percent": {"Ce 4f": 94, "S 3p": 3, "Sb 5p": 2, "Ce 5d": 1}, "shares_of_the_lowest_empty_state_percent": {"Sb 5p": 53, "S 3p": 16, "Sb 5s": 7, "Ce 5d": 3, "the rest": 20}, "other_spins_edge_below_the_valence_band_top_eV": 1.03, "other_spins_edge_above_the_conduction_band_bottom_eV": 0.01, "top_and_bottom_have_opposite_spins": true}, "ground_state": {"method": "r²SCAN+rVV10", "program": "our DFT code", "energy_above_hull_meV_per_atom": 10, "magnetic_order": "ferromagnetic", "kind_of_order_is_decided_in_this_method": false}, "notes_on_the_results": {"notes": ["Part of Ce 5d lies far down, among the s bands, which pull its lower mark down to −13.4 eV, and can pull its centre too, which comes out at −4.78 eV, so neither is given as a value.", "Part of Sb 5p lies far down, among the s bands, which pull its lower mark down to −13.1 eV, and can pull its centre too, which comes out at −5.47 eV, so neither is given as a value.", "The remaining notes are on the crystal's structure and ground state.", "The magnetic order is undecided, since the lowest states are too close to rank with confidence.", "A distortion to a lower symmetry shifts atoms by up to 0.02 Å, which is averaged out in the structure that is given."]}, "run_times": {"this_property": ["Our DFT code, r²SCAN+rVV10 single point with density of states, with its SCF unconverged (40 atoms, 36 k-points, 175-point k-mesh for the density of states, spin-polarised): 20 min on 16 vCPUs (Intel Xeon).", "Our DFT code, r²SCAN+rVV10 single point with density of states (40 atoms, 36 k-points, 175-point k-mesh for the density of states, spin-polarised): 32 min on 32 vCPUs (Intel Xeon).", "Together these used 22 vCPU-hours."]}}